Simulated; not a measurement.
{"formula": "LaIr2Zn2", "space_group": "P4/mmm", "property": "electric field gradients and quadrupole couplings", "method": {"name": "r²SCAN", "program": "dft", "known_error": "These runs use's own PAW data, which differ from the ground state's."}, "notes": ["The gradients are for atoms at rest. Vzz is the tensor's principal value of largest size. A coupling is the size of eQVzz/h, for the isotope's tabulated quadrupole moment Q (Stone, IAEA, INDC(NDS)-0833, 2021).", "Spin–orbit coupling is left out, which can move the gradients at and beside Ir. In our tests it moved some heavy elements' by next to nothing, and Bi's in Bi₂Se₃ by over half."], "caution": "Some of these results are doubtful; see the notes after them.", "structure": {"cell": {"a": 4.098, "c": 5.63}, "sites": [["La", "1a", 0, 0, 0], ["Ir", "2h", 0.5, 0.5, 0.2246], ["Zn", "2e", 0, 0.5, 0.5]], "relaxed_in": "r²SCAN", "starting_structure": "a calculated one from the Alexandria database"}, "values": {"sites": {"La": {"Vzz_1e21_V_per_m2": 16.3, "asymmetry": 0.0, "isotope": "139La", "quadrupole_coupling_size_MHz": 81.4, "highest_NQR_line_MHz": 17.4}, "Ir": {"Vzz_1e21_V_per_m2": -28.9, "asymmetry": 0.0, "Vzz_axis": "along c (towards a neighbouring Ir)", "isotope": "191Ir", "quadrupole_coupling_size_MHz": 570, "highest_NQR_line_MHz": 285}, "Zn": {"Vzz_1e21_V_per_m2": 11.2, "asymmetry": 0.54, "isotope": "67Zn", "quadrupole_coupling_size_MHz": 33.1, "highest_NQR_line_MHz": 9.44}}}, "ground_state": {"method": "r²SCAN", "program": "dft", "energy_above_hull_meV_per_atom": 40, "magnetic_order": "none"}, "notes_on_the_results": {"notes": ["By Löwdin's projections in the DFT code, Ir's d orbitals hold 8.31 electrons, and dxy + dx²−y² − (dxz + dyz)/2 − dz² is +0.20, with z along the axis of Vzz. These counts move charge from anions to cations, so they compare only between sites with like neighbours, and to about 0.03 electron. A positive imbalance makes Vzz more positive, but uneven p orbitals, which aren't counted, often outweigh it.", "The gradient at Ir is less sure than the known error says.", "At La and Zn, a coarser mesh of k-points may change the gradient by up to a quarter, or by 0.04 × 10²¹ V/m² where it is small."]}, "run_times": {"this_property": ["r²SCAN single point with electric field gradients (5 atoms, 3,920 k-points): 55 s on 4 vCPUs (Intel Xeon).", "r²SCAN single point with electric field gradients on a coarser k-mesh as a check (5 atoms, 1,936 k-points): 60 s on 4 vCPUs (Intel Xeon).", "r²SCAN single point (5 atoms, 864 k-points): 15 s on 4 vCPUs (AMD EPYC).", "Together these used 8.7 vCPU-minutes."]}}